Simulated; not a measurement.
{"formula": "C14H10BrMnN2O3S", "space_group": "P-1", "property": "orbital make-up of the electronic states", "method": {"name": "r²SCAN+rVV10, with Löwdin's projections of the states", "program": "our DFT code", "known_error": "In our tests on 61 crystals, our DFT code and VASP agreed within 0.05 eV on a centre and 1 point on a share nine times in ten, but another choice of orbitals often changes a share by 10 to 60% of itself, and typically moves a centre by 0.1 eV, or by 0.3 for an early metal's d and 0.7 for a metal's p."}, "notes": ["Our DFT code projects the states on free atoms' orbitals, made orthogonal by Löwdin's method, and our own script averages over energy, so counts and shares are approximate.", "A shell's centre is the mean energy of the middle 80% of its filled states, over all its element's atoms, and its marks are the means around their 10% and 90% points. Its count includes its share of the bonds, so a formally empty shell has one too.", "What a shell has below the lowest energy that is counted, as in the 2s bands of N, O and F, is left out, so its count can be short.", "Energies are from the valence-band top, and states are counted down to −12 eV. A shell may have gaps between its marks, so its centre is a mean and needn't be a level. Weight in a distant band can pull a mark far out, and the centre too.", "The shares of the highest filled and the lowest empty state are means over any states that are degenerate with them. Those within 0.3 eV can differ, since a flatter band nearby can outweigh that state.", "The rest of the states lies in shells that aren't named, such as most elements' outer s, or in no orbital, as between the atoms. Most metals' empty p shells aren't projected on, so their neighbours' counts and shares take in part of that weight.", "These states are calculated without spin–orbit coupling, which would split Br 4p.", "The remaining notes are on the crystal's structure and ground state.", "In a crystal of molecules, the gap in r²SCAN+rVV10 was typically 35 to 45% narrower than by G₀W₀ in our tests."], "values": {"filled_shells": {"N 2p": {"electrons_per_atom": 3.4, "centre_eV": -5.11, "lower_mark_eV": -9.6, "upper_mark_eV": -2.4}, "H 1s": {"electrons_per_atom": 0.7, "centre_eV": -6.1, "lower_mark_eV": -9.7, "upper_mark_eV": -3.6}, "Mn 3d": {"electrons_per_atom": 5.9, "centre_eV": -1.5, "lower_mark_eV": -5.8, "upper_mark_eV": -0.1}, "C 2p": {"electrons_per_atom": 2.6, "centre_eV": -5.46, "lower_mark_eV": -9.1, "upper_mark_eV": -2.0}, "O 2p": {"electrons_per_atom": 4.4, "centre_eV": -6.18, "lower_mark_eV": -8.9, "upper_mark_eV": -3.2}, "S 3p": {"electrons_per_atom": 3.8, "centre_eV": -2.93, "lower_mark_eV": -6.4, "upper_mark_eV": -0.3}, "Br 4p": {"electrons_per_atom": 5.6, "centre_eV": -1.24, "lower_mark_eV": -2.3, "upper_mark_eV": -0.2}}, "shares_within_0.3_eV_of_the_valence_band_top_percent": {"Mn 3d": 48, "Br 4p": 20, "C 2p": 12, "O 2p": 10, "S 3p": 7, "N 2p": 2, "H 1s": 1, "the rest": 1}, "shares_within_0.3_eV_of_the_conduction_band_bottom_percent": {"C 2p": 68, "N 2p": 21, "Br 4p": 2, "S 3p": 2, "Mn 3d": 2, "O 2p": 1, "the rest": 4}, "shares_of_the_highest_filled_state_percent": {"Mn 3d": 50, "Br 4p": 17, "C 2p": 11, "O 2p": 10, "S 3p": 7, "N 2p": 3, "the rest": 1}, "shares_of_the_lowest_empty_state_percent": {"C 2p": 61, "N 2p": 26, "S 3p": 4, "Br 4p": 3, "Mn 3d": 2, "O 2p": 1, "the rest": 4}}, "structure": {"cell": {"a": 6.617, "b": 8.262, "c": 13.561, "alpha": 91.02, "beta": 97.67, "gamma": 94.37}, "sites": [["N", "2i", 0.0027, 0.3185, 0.2382], ["N", "2i", 0.3111, 0.6343, 0.6719], ["H", "2i", 0.0032, 0.8376, 0.0196], ["H", "2i", 0.0576, 0.3068, 0.8476], ["H", "2i", 0.1835, 0.8974, 0.128], ["H", "2i", 0.2216, 0.1668, 0.2047], ["H", "2i", 0.2405, 0.9453, 0.0064], ["H", "2i", 0.3057, 0.2696, 0.7804], ["H", "2i", 0.2925, 0.5245, 0.4143], ["H", "2i", 0.374, 0.3508, 0.0919], ["H", "2i", 0.4018, 0.7556, 0.3105], ["H", "2i", 0.4857, 0.2781, 0.4212], ["Mn", "2i", 0.1321, 0.8255, 0.665], ["C", "2i", 0.0076, 0.5776, 0.1612], ["C", "2i", 0.0323, 0.0152, 0.3292], ["C", "2i", 0.0109, 0.2671, 0.4436], ["C", "2i", 0.0746, 0.5363, 0.7782], ["C", "2i", 0.1595, 0.2829, 0.1902], ["C", "2i", 0.1644, 0.8565, 0.0503], ["C", "2i", 0.1719, 0.5411, 0.1124], ["C", "2i", 0.2515, 0.5097, 0.7277], ["C", "2i", 0.2457, 0.3873, 0.1267], ["C", "2i", 0.2728, 0.959, 0.592], ["C", "2i", 0.3533, 0.3687, 0.7355], ["C", "2i", 0.4211, 0.5185, 0.373], ["C", "2i", 0.4717, 0.6196, 0.6228], ["C", "2i", 0.4814, 0.646, 0.3157], ["O", "2i", 0.0933, 0.3306, 0.5161], ["O", "2i", 0.1338, 0.9079, 0.3265], ["O", "2i", 0.3509, 0.0553, 0.5463], ["S", "2i", 0.2919, 0.6746, 0.0372], ["Br", "2i", 0.3671, 0.9492, 0.8164]], "relaxed_in": "r²SCAN+rVV10", "starting_structure": "a measured one from the Crystallography Open Database"}, "ground_state": {"method": "r²SCAN+rVV10", "program": "our DFT code", "energy_above_hull_meV_per_atom": 267, "magnetic_order": "none"}, "run_times": {"this_property": ["Our DFT code, r²SCAN+rVV10 single point with density of states (64 atoms, 36 k-points, 315-point k-mesh for the density of states): 4.6 min on 16 vCPUs (Intel Xeon)."]}}